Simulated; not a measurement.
{"material": "amorphous Dy₀.₆Al₀.₄O₁.₅ on 4H-SiC", "family": "amorphous insulators on GaN and silicon carbide", "design": {"channel": "4H-SiC", "host": "Dy", "guest": "Al", "share": 0.4, "nitrogen": 0}, "what": "one periodic stack of amorphous Dy₀.₆Al₀.₄O₁.₅ and 4H-SiC(0001), with two interfaces", "formula": "Al16Dy24C120H24O72Si120", "method": "Quenched from the melt with the learned potential PET-MAD, and partly relaxed in r²SCAN (our DFT code) with the channel's inner planes held. The barriers use this stack's line-up, HSE06 edges for the channel, and dielectric-dependent PBE0 edges for the vibrating glass. The channel is two mirrored halves, whose backs are capped with hydrogen and face each other across a gap.", "check_against_measurements": {"summary": "Barriers for holes were compared with 18 photoemission values from three groups, mostly of simple oxides on GaN. A change of insulator within one group's values was 0.63 eV off, against 1.03 eV for predicting no change, but among the metal oxides alone it was hardly better than predicting no change. Barriers for electrons failed the same check (1.6 eV off, no better than no change), and oxynitrides, the interface's own dipole and the other properties are unchecked.", "properties": {"barrier for holes": {"bar": "missed, with an error in a change of 0.63 eV, where 0.5 was allowed and predicting no change gives 1.03", "least_change_taken_as_resolved": "0.65 eV"}}, "failed": {"barrier for electrons": "an error in a change of 1.63 eV, against a bar of 0.50 and 1.60 for predicting no change"}}, "known_limit": "Against 12 measured cases on GaN and SiC, ten of this method's conduction edges were within about 0.8 eV, as often high as low. MgO's was about 3 eV too low, and that of an oxide of Al and Ti 1.5 eV too high. So a change in the barrier for electrons between insulators was no better than predicting none. Where our DFT code holds a lanthanide's 4f shell in the core, it uses pslibrary's PAW files with an added f projector. That projector was set by agreement with VASP, so a repeat in VASP isn't wholly independent.", "caveats": ["The learned potential treated Dy as Y. DFT has Dy with its 4f shell in the core, so the edges leave out any 4f levels.", "By our own rule, a cell is partly crystallised if its cations' strongest Bragg peak is over half a perfect crystal's. Glassy ones have 0.15 to 0.4 of it, and some lie between.", "The hybrid's gaps of these glasses can miss those of real films by about 2 eV either way. Silica's is 9.9 eV against a measured 8.9 (Afanas'ev and Stesmans, 2000), and MgO's barriers on GaN are 2.3 eV for holes and 0.1 for electrons, against a measured 1.2 and 2.8 (Supardan and colleagues, 2019)."], "quench_ps": 13.8, "partly_crystallised": false, "strongest_bragg_peak_of_the_cations": 0.242, "barriers_ev": {"electrons": 0.296, "holes": 2.827}, "r2scan_gap_at_one_k_point_ev": 2.449, "largest_force_left_ev_angstrom": 0.075, "structure_from_learned_potential": {"lattice_angstrom": [[9.228, 5.328, 0.0], [-9.228, 5.328, 0.0], [0.0, 0.0, 45.205]], "sites_fractional": [["Si", 0.9993, 0.5039, 0.6079], ["Si", 0.1689, 0.8404, 0.6065], ["Si", 0.9987, 0.003, 0.6064], ["Si", 0.167, 0.3366, 0.6066], ["Si", 0.339, 0.6705, 0.6082], ["Si", 0.3342, 0.1681, 0.605], ["Si", 0.4993, 0.5016, 0.6061], ["Si", 0.6634, 0.8315, 0.6063], ["Si", 0.5012, 0.0029, 0.6067], ["Si", 0.666, 0.3404, 0.606], ["Si", 0.8326, 0.6707, 0.6042], ["Si", 0.8312, 0.1661, 0.6095], ["C", 0.169, 0.6698, 0.5944], ["C", 0.3346, 0.0027, 0.5917], ["C", 0.1661, 0.1693, 0.5924], ["C", 0.3328, 0.502, 0.5929], ["C", 0.4999, 0.8352, 0.5925], ["C", 0.4988, 0.3353, 0.5919], ["C", 0.6647, 0.6671, 0.5913], ["C", 0.8315, 0.0012, 0.5935], ["C", 0.6689, 0.1718, 0.5936], ["C", 0.8353, 0.5038, 0.592], ["C", 0.0008, 0.8377, 0.5923], ["C", 0.9985, 0.3349, 0.5943], ["Si", 0.1674, 0.6671, 0.5514], ["Si", 0.3337, 0.0004, 0.5504], ["Si", 0.1664, 0.1671, 0.5505], ["Si", 0.3331, 0.5004, 0.5508], ["Si", 0.4995, 0.8332, 0.5508], ["Si", 0.4999, 0.3337, 0.5503], ["Si", 0.6661, 0.6668, 0.5501], ["Si", 0.8327, 0.0004, 0.5511], ["Si", 0.6674, 0.1676, 0.5513], ["Si", 0.834, 0.5003, 0.5504], ["Si", 0.0002, 0.8343, 0.5504], ["Si", 0.9992, 0.3334, 0.5514], ["C", 0.1667, 0.5, 0.5367], ["C", 0.3333, 0.8333, 0.5367], ["C", 0.1667, 1.0, 0.5367], ["C", 0.3333, 0.3333, 0.5367], ["C", 0.5, 0.6667, 0.5367], ["C", 0.5, 0.1667, 0.5367], ["C", 0.6667, 0.5, 0.5367], ["C", 0.8333, 0.8333, 0.5367], ["C", 0.6667, 1.0, 0.5367], ["C", 0.8333, 0.3333, 0.5367], ["C", 0.0, 0.6667, 0.5367], ["C", 0.0, 0.1667, 0.5367], ["Si", 0.1667, 0.5, 0.4948], ["Si", 0.3333, 0.8333, 0.4948], ["Si", 0.1667, 1.0, 0.4948], ["Si", 0.3333, 0.3333, 0.4948], ["Si", 0.5, 0.6667, 0.4948], ["Si", 0.5, 0.1667, 0.4948], ["Si", 0.6667, 0.5, 0.4948], ["Si", 0.8333, 0.8333, 0.4948], ["Si", 0.6667, 1.0, 0.4948], ["Si", 0.8333, 0.3333, 0.4948], ["Si", 0.0, 0.6667, 0.4948], ["Si", 0.0, 0.1667, 0.4948], ["C", 0.1667, 0.6667, 0.4809], ["C", 0.3333, 0.0, 0.4809], ["C", 0.1667, 0.1667, 0.4809], ["C", 0.3333, 0.5, 0.4809], ["C", 0.5, 0.8333, 0.4809], ["C", 0.5, 0.3333, 0.4809], ["C", 0.6667, 0.6667, 0.4809], ["C", 0.8333, 0.0, 0.4809], ["C", 0.6667, 0.1667, 0.4809], ["C", 0.8333, 0.5, 0.4809], ["C", 0.0, 0.8333, 0.4809], ["C", 0.0, 0.3333, 0.4809], ["Si", 0.1667, 0.6667, 0.4391], ["Si", 0.3333, 0.0, 0.4391], ["Si", 0.1667, 0.1667, 0.4391], ["Si", 0.3333, 0.5, 0.4391], ["Si", 0.5, 0.8333, 0.4391], ["Si", 0.5, 0.3333, 0.4391], ["Si", 0.6667, 0.6667, 0.4391], ["Si", 0.8333, 0.0, 0.4391], ["Si", 0.6667, 0.1667, 0.4391], ["Si", 0.8333, 0.5, 0.4391], ["Si", 0.0, 0.8333, 0.4391], ["Si", 0.0, 0.3333, 0.4391], ["C", 1.0, 0.5, 0.4253], ["C", 0.1667, 0.8333, 0.4253], ["C", 0.0, 0.0, 0.4253], ["C", 0.1667, 0.3333, 0.4253], ["C", 0.3333, 0.6667, 0.4253], ["C", 0.3333, 0.1667, 0.4253], ["C", 0.5, 0.5, 0.4253], ["C", 0.6667, 0.8333, 0.4253], ["C", 0.5, 1.0, 0.4253], ["C", 0.6667, 0.3333, 0.4253], ["C", 0.8333, 0.6667, 0.4253], ["C", 0.8333, 0.1667, 0.4253], ["Si", 1.0, 0.5, 0.3834], ["Si", 0.1667, 0.8333, 0.3834], ["Si", 0.0, 0.0, 0.3834], ["Si", 0.1667, 0.3333, 0.3834], ["Si", 0.3333, 0.6667, 0.3834], ["Si", 0.3333, 0.1667, 0.3834], ["Si", 0.5, 0.5, 0.3834], ["Si", 0.6667, 0.8333, 0.3834], ["Si", 0.5, 1.0, 0.3834], ["Si", 0.6667, 0.3333, 0.3834], ["Si", 0.8333, 0.6667, 0.3834], ["Si", 0.8333, 0.1667, 0.3834], ["C", 0.1667, 0.6667, 0.3695], ["C", 0.3333, 0.0, 0.3695], ["C", 0.1667, 0.1667, 0.3695], ["C", 0.3333, 0.5, 0.3695], ["C", 0.5, 0.8333, 0.3695], ["C", 0.5, 0.3333, 0.3695], ["C", 0.6667, 0.6667, 0.3695], ["C", 0.8333, 0.0, 0.3695], ["C", 0.6667, 0.1667, 0.3695], ["C", 0.8333, 0.5, 0.3695], ["C", 0.0, 0.8333, 0.3695], ["C", 0.0, 0.3333, 0.3695], ["H", 0.1667, 0.6667, 0.3458], ["H", 0.3333, 0.0, 0.3458], ["H", 0.1667, 0.1667, 0.3458], ["H", 0.3333, 0.5, 0.3458], ["H", 0.5, 0.8333, 0.3458], ["H", 0.5, 0.3333, 0.3458], ["H", 0.6667, 0.6667, 0.3458], ["H", 0.8333, 0.0, 0.3458], ["H", 0.6667, 0.1667, 0.3458], ["H", 0.8333, 0.5, 0.3458], ["H", 0.0, 0.8333, 0.3458], ["H", 0.0, 0.3333, 0.3458], ["Si", 0.999, 0.501, 0.0006], ["Si", 0.1592, 0.825, 0.0023], ["Si", 0.0003, 0.9998, 0.9987], ["Si", 0.1699, 0.3357, 0.0011], ["Si", 0.3343, 0.6665, 0.0001], ["Si", 0.3366, 0.1696, 0.9975], ["Si", 0.5009, 0.5006, 0.9988], ["Si", 0.6683, 0.8391, 0.0001], ["Si", 0.4935, 0.9967, 0.999], ["Si", 0.6699, 0.3336, 0.001], ["Si", 0.8323, 0.668, 0.0004], ["Si", 0.8317, 0.1672, 0.9999], ["C", 0.1666, 0.6634, 0.0148], ["C", 0.3286, 0.9988, 0.0128], ["C", 0.1687, 0.1668, 0.0128], ["C", 0.3364, 0.501, 0.0144], ["C", 0.4991, 0.8346, 0.0138], ["C", 0.5016, 0.3343, 0.0128], ["C", 0.6656, 0.6681, 0.013], ["C", 0.8363, 0.0037, 0.0139], ["C", 0.6634, 0.1632, 0.0137], ["C", 0.8338, 0.502, 0.0147], ["C", 0.9972, 0.8335, 0.0145], ["C", 0.9997, 0.3338, 0.0134], ["Si", 0.1668, 0.6657, 0.0562], ["Si", 0.3328, 0.0004, 0.0553], ["Si", 0.167, 0.1661, 0.0551], ["Si", 0.3344, 0.5002, 0.0558], ["Si", 0.4999, 0.8337, 0.0555], ["Si", 0.4997, 0.3334, 0.0552], ["Si", 0.6662, 0.6666, 0.0554], ["Si", 0.834, 0.0008, 0.0555], ["Si", 0.666, 0.1655, 0.0556], ["Si", 0.8336, 0.5007, 0.0561], ["Si", 0.9993, 0.8336, 0.056], ["Si", 0.9998, 0.3333, 0.0556], ["C", 0.1667, 0.5, 0.0695], ["C", 0.3333, 0.8333, 0.0695], ["C", 0.1667, 1.0, 0.0695], ["C", 0.3333, 0.3333, 0.0695], ["C", 0.5, 0.6667, 0.0695], ["C", 0.5, 0.1667, 0.0695], ["C", 0.6667, 0.5, 0.0695], ["C", 0.8333, 0.8333, 0.0695], ["C", 0.6667, 1.0, 0.0695], ["C", 0.8333, 0.3333, 0.0695], ["C", 0.0, 0.6667, 0.0695], ["C", 0.0, 0.1667, 0.0695], ["Si", 0.1667, 0.5, 0.1114], ["Si", 0.3333, 0.8333, 0.1114], ["Si", 0.1667, 1.0, 0.1114], ["Si", 0.3333, 0.3333, 0.1114], ["Si", 0.5, 0.6667, 0.1114], ["Si", 0.5, 0.1667, 0.1114], ["Si", 0.6667, 0.5, 0.1114], ["Si", 0.8333, 0.8333, 0.1114], ["Si", 0.6667, 1.0, 0.1114], ["Si", 0.8333, 0.3333, 0.1114], ["Si", 0.0, 0.6667, 0.1114], ["Si", 0.0, 0.1667, 0.1114], ["C", 0.1667, 0.6667, 0.1253], ["C", 0.3333, 0.0, 0.1253], ["C", 0.1667, 0.1667, 0.1253], ["C", 0.3333, 0.5, 0.1253], ["C", 0.5, 0.8333, 0.1253], ["C", 0.5, 0.3333, 0.1253], ["C", 0.6667, 0.6667, 0.1253], ["C", 0.8333, 0.0, 0.1253], ["C", 0.6667, 0.1667, 0.1253], ["C", 0.8333, 0.5, 0.1253], ["C", 0.0, 0.8333, 0.1253], ["C", 0.0, 0.3333, 0.1253], ["Si", 0.1667, 0.6667, 0.1671], ["Si", 0.3333, 0.0, 0.1671], ["Si", 0.1667, 0.1667, 0.1671], ["Si", 0.3333, 0.5, 0.1671], ["Si", 0.5, 0.8333, 0.1671], ["Si", 0.5, 0.3333, 0.1671], ["Si", 0.6667, 0.6667, 0.1671], ["Si", 0.8333, 0.0, 0.1671], ["Si", 0.6667, 0.1667, 0.1671], ["Si", 0.8333, 0.5, 0.1671], ["Si", 0.0, 0.8333, 0.1671], ["Si", 0.0, 0.3333, 0.1671], ["C", 1.0, 0.5, 0.1809], ["C", 0.1667, 0.8333, 0.1809], ["C", 0.0, 0.0, 0.1809], ["C", 0.1667, 0.3333, 0.1809], ["C", 0.3333, 0.6667, 0.1809], ["C", 0.3333, 0.1667, 0.1809], ["C", 0.5, 0.5, 0.1809], ["C", 0.6667, 0.8333, 0.1809], ["C", 0.5, 1.0, 0.1809], ["C", 0.6667, 0.3333, 0.1809], ["C", 0.8333, 0.6667, 0.1809], ["C", 0.8333, 0.1667, 0.1809], ["Si", 1.0, 0.5, 0.2228], ["Si", 0.1667, 0.8333, 0.2228], ["Si", 0.0, 0.0, 0.2228], ["Si", 0.1667, 0.3333, 0.2228], ["Si", 0.3333, 0.6667, 0.2228], ["Si", 0.3333, 0.1667, 0.2228], ["Si", 0.5, 0.5, 0.2228], ["Si", 0.6667, 0.8333, 0.2228], ["Si", 0.5, 1.0, 0.2228], ["Si", 0.6667, 0.3333, 0.2228], ["Si", 0.8333, 0.6667, 0.2228], ["Si", 0.8333, 0.1667, 0.2228], ["C", 0.1667, 0.6667, 0.2367], ["C", 0.3333, 0.0, 0.2367], ["C", 0.1667, 0.1667, 0.2367], ["C", 0.3333, 0.5, 0.2367], ["C", 0.5, 0.8333, 0.2367], ["C", 0.5, 0.3333, 0.2367], ["C", 0.6667, 0.6667, 0.2367], ["C", 0.8333, 0.0, 0.2367], ["C", 0.6667, 0.1667, 0.2367], ["C", 0.8333, 0.5, 0.2367], ["C", 0.0, 0.8333, 0.2367], ["C", 0.0, 0.3333, 0.2367], ["H", 0.1667, 0.6667, 0.2604], ["H", 0.3333, 0.0, 0.2604], ["H", 0.1667, 0.1667, 0.2604], ["H", 0.3333, 0.5, 0.2604], ["H", 0.5, 0.8333, 0.2604], ["H", 0.5, 0.3333, 0.2604], ["H", 0.6667, 0.6667, 0.2604], ["H", 0.8333, 0.0, 0.2604], ["H", 0.6667, 0.1667, 0.2604], ["H", 0.8333, 0.5, 0.2604], ["H", 0.0, 0.8333, 0.2604], ["H", 0.0, 0.3333, 0.2604], ["Al", 0.2311, 0.7966, 0.7285], ["O", 0.8265, 0.6705, 0.6405], ["O", 0.137, 0.1177, 0.8963], ["O", 0.1675, 0.8553, 0.6424], ["O", 0.2947, 0.4829, 0.9102], ["Al", 0.6705, 0.5322, 0.6608], ["Dy", 0.3038, 0.9973, 0.8188], ["O", 0.1357, 0.7936, 0.9665], ["O", 0.0537, 0.6923, 0.7444], ["O", 0.3182, 0.7988, 0.8305], ["O", 0.8332, 0.499, 0.919], ["O", 0.9851, 0.6213, 0.8036], ["Dy", 0.2794, 0.3314, 0.8741], ["O", 0.8465, 0.8006, 0.8775], ["O", 0.3711, 0.7766, 0.7439], ["Dy", 0.581, 0.3629, 0.9252], ["Dy", 0.3612, 0.5658, 0.7509], ["O", 0.7341, 0.7291, 0.8229], ["O", 0.2643, 0.2486, 0.8261], ["O", 0.1423, 0.9243, 0.7859], ["O", 0.9657, 0.3346, 0.9157], ["O", 0.8874, 0.0563, 0.7239], ["Dy", 0.0279, 0.1819, 0.9322], ["Dy", 0.6909, 0.274, 0.8024], ["O", 0.6292, 0.0327, 0.7466], ["Dy", 0.8121, 0.9374, 0.6784], ["O", 0.6455, 0.6553, 0.6859], ["O", 0.6671, 0.369, 0.6419], ["O", 0.9321, 0.0243, 0.8456], ["O", 0.3545, 0.6614, 0.6447], ["O", 0.1905, 0.1473, 0.6941], ["Al", 0.8361, 0.3408, 0.9411], ["Dy", 0.8766, 0.6443, 0.8419], ["Dy", 0.7787, 0.3029, 0.6752], ["O", 0.3662, 0.5668, 0.7015], ["Al", 0.7139, 0.7951, 0.7826], ["O", 0.8724, 0.244, 0.7778], ["Dy", 0.7502, 0.6411, 0.7254], ["O", 0.3335, 0.6536, 0.9643], ["O", 0.828, 0.1603, 0.6461], ["Al", 0.9698, 0.6464, 0.943], ["O", 0.4366, 0.19, 0.7869], ["Al", 0.551, 0.8587, 0.73], ["O", 0.8386, 0.0108, 0.9121], ["O", 0.5926, 0.8483, 0.8535], ["Al", 0.1417, 0.7821, 0.8832], ["O", 0.8383, 0.6726, 0.9637], ["O", 0.3271, 0.5392, 0.8485], ["Al", 0.506, 0.6896, 0.6711], ["Al", 0.8094, 0.0849, 0.7553], ["Al", 0.7628, 0.8636, 0.851], ["O", 0.4741, 0.9863, 0.9626], ["Al", 0.0203, 0.9743, 0.873], ["O", 0.7196, 0.3716, 0.7573], ["Dy", 0.5207, 0.1605, 0.7405], ["O", 0.8411, 0.7411, 0.7694], ["O", 0.5632, 0.1814, 0.6954], ["O", 0.9823, 0.5023, 0.9639], ["O", 0.3216, 0.1641, 0.6417], ["O", 0.8311, 0.1809, 0.963], ["Al", 0.5045, 0.8683, 0.8217], ["O", 0.1855, 0.3492, 0.9648], ["Dy", 0.3958, 0.7002, 0.8863], ["Dy", 0.2721, 0.9632, 0.9378], ["Dy", 0.0892, 0.0326, 0.7325], ["O", 0.6541, 0.8176, 0.6422], ["Dy", 0.9993, 0.7038, 0.6731], ["O", 0.9783, 0.396, 0.7054], ["Dy", 0.1736, 0.5077, 0.6763], ["O", 0.4904, 0.4962, 0.9615], ["O", 0.3501, 0.1723, 0.9608], ["O", 0.6172, 0.7461, 0.7464], ["Dy", 0.3595, 0.0154, 0.6733], ["O", 0.5789, 0.8621, 0.6926], ["O", 0.8212, 0.9839, 0.7856], ["O", 0.7423, 0.4144, 0.8412], ["O", 0.1698, 0.3286, 0.6439], ["O", 0.995, 0.3386, 0.8391], ["O", 0.4889, 0.3845, 0.8847], ["O", 0.3162, 0.8525, 0.899], ["Dy", 0.8757, 0.3681, 0.8771], ["O", 0.0072, 0.0201, 0.6434], ["Dy", 0.0118, 0.1836, 0.8081], ["O", 0.9963, 0.5075, 0.6449], ["Al", 0.1729, 0.1728, 0.6575], ["O", 0.4973, 0.0048, 0.642], ["O", 0.7836, 0.5142, 0.6903], ["Dy", 0.6425, 0.9987, 0.9303], ["O", 0.2015, 0.7335, 0.6922], ["O", 0.1629, 0.4992, 0.7765], ["O", 0.1245, 0.9003, 0.8572], ["O", 0.5092, 0.5078, 0.6423], ["O", 0.6805, 0.8592, 0.9648], ["Al", 0.3351, 0.5068, 0.9476], ["Dy", 0.5006, 0.5534, 0.8235], ["O", 0.5732, 0.7718, 0.9133], ["Dy", 0.7846, 0.8019, 0.9283], ["O", 0.046, 0.6097, 0.8664], ["Al", 0.3238, 0.2678, 0.7883], ["O", 0.9338, 0.8313, 0.7034], ["O", 0.1621, 0.2013, 0.7686], ["O", 0.5244, 0.7435, 0.7982], ["O", 0.6752, 0.2176, 0.9135], ["O", 0.4414, 0.4542, 0.7812], ["O", 0.6884, 0.3366, 0.9653], ["Al", 0.0079, 0.7518, 0.7771], ["O", 0.9999, 0.998, 0.9626], ["Dy", 0.1495, 0.5634, 0.822], ["Dy", 0.9601, 0.4472, 0.7502], ["O", 0.2919, 0.9843, 0.7259], ["O", 0.55, 0.0485, 0.8156], ["O", 0.0494, 0.7896, 0.9154]]}, "structure_after_r2scan": {"lattice_angstrom": [[9.228, 5.328, 0.0], [-9.228, 5.328, 0.0], [0.0, 0.0, 45.205]], "sites_fractional": [["Si", 0.0005, 0.5009, 0.6077], ["Si", 0.1697, 0.8382, 0.6067], ["Si", 0.9978, 0.9999, 0.6062], ["Si", 0.1672, 0.3328, 0.6064], ["Si", 0.3393, 0.6676, 0.6084], ["Si", 0.3345, 0.1665, 0.6046], ["Si", 0.5008, 0.5006, 0.6062], ["Si", 0.6646, 0.8302, 0.6064], ["Si", 0.5013, 0.0023, 0.6071], ["Si", 0.6667, 0.3377, 0.6057], ["Si", 0.8335, 0.6683, 0.6043], ["Si", 0.8318, 0.1651, 0.6088], ["C", 0.1698, 0.6682, 0.5945], ["C", 0.3348, 0.001, 0.5918], ["C", 0.1658, 0.1664, 0.5922], ["C", 0.3334, 0.4997, 0.5931], ["C", 0.5004, 0.8342, 0.593], ["C", 0.4995, 0.3343, 0.592], ["C", 0.666, 0.666, 0.5914], ["C", 0.8317, 0.9993, 0.5933], ["C", 0.6686, 0.1698, 0.5934], ["C", 0.8359, 0.5017, 0.592], ["C", 0.0012, 0.8355, 0.5925], ["C", 0.0001, 0.3333, 0.594], ["Si", 0.1676, 0.6669, 0.5515], ["Si", 0.3336, 0.9998, 0.5505], ["Si", 0.1661, 0.1665, 0.5504], ["Si", 0.3333, 0.5, 0.5509], ["Si", 0.4996, 0.8332, 0.5511], ["Si", 0.5, 0.3335, 0.5503], ["Si", 0.6662, 0.6664, 0.5502], ["Si", 0.8327, 0.9999, 0.5511], ["Si", 0.6672, 0.1672, 0.5512], ["Si", 0.8341, 0.4999, 0.5505], ["Si", 0.0003, 0.834, 0.5505], ["Si", 0.9997, 0.3332, 0.5513], ["C", 0.1667, 0.5, 0.5367], ["C", 0.3333, 0.8333, 0.5367], ["C", 0.1667, 1.0, 0.5367], ["C", 0.3333, 0.3333, 0.5367], ["C", 0.5, 0.6667, 0.5367], ["C", 0.5, 0.1667, 0.5367], ["C", 0.6667, 0.5, 0.5367], ["C", 0.8333, 0.8333, 0.5367], ["C", 0.6667, 1.0, 0.5367], ["C", 0.8333, 0.3333, 0.5367], ["C", 0.0, 0.6667, 0.5367], ["C", 0.0, 0.1667, 0.5367], ["Si", 0.1667, 0.5, 0.4948], ["Si", 0.3333, 0.8333, 0.4948], ["Si", 0.1667, 1.0, 0.4948], ["Si", 0.3333, 0.3333, 0.4948], ["Si", 0.5, 0.6667, 0.4948], ["Si", 0.5, 0.1667, 0.4948], ["Si", 0.6667, 0.5, 0.4948], ["Si", 0.8333, 0.8333, 0.4948], ["Si", 0.6667, 1.0, 0.4948], ["Si", 0.8333, 0.3333, 0.4948], ["Si", 0.0, 0.6667, 0.4948], ["Si", 0.0, 0.1667, 0.4948], ["C", 0.1667, 0.6667, 0.4809], ["C", 0.3333, 0.0, 0.4809], ["C", 0.1667, 0.1667, 0.4809], ["C", 0.3333, 0.5, 0.4809], ["C", 0.5, 0.8333, 0.4809], ["C", 0.5, 0.3333, 0.4809], ["C", 0.6667, 0.6667, 0.4809], ["C", 0.8333, 0.0, 0.4809], ["C", 0.6667, 0.1667, 0.4809], ["C", 0.8333, 0.5, 0.4809], ["C", 0.0, 0.8333, 0.4809], ["C", 0.0, 0.3333, 0.4809], ["Si", 0.1667, 0.6667, 0.4391], ["Si", 0.3333, 0.0, 0.4391], ["Si", 0.1667, 0.1667, 0.4391], ["Si", 0.3333, 0.5, 0.4391], ["Si", 0.5, 0.8333, 0.4391], ["Si", 0.5, 0.3333, 0.4391], ["Si", 0.6667, 0.6667, 0.4391], ["Si", 0.8333, 0.0, 0.4391], ["Si", 0.6667, 0.1667, 0.4391], ["Si", 0.8333, 0.5, 0.4391], ["Si", 0.0, 0.8333, 0.4391], ["Si", 0.0, 0.3333, 0.4391], ["C", 1.0, 0.5, 0.4253], ["C", 0.1667, 0.8333, 0.4253], ["C", 0.0, 0.0, 0.4253], ["C", 0.1667, 0.3333, 0.4253], ["C", 0.3333, 0.6667, 0.4253], ["C", 0.3333, 0.1667, 0.4253], ["C", 0.5, 0.5, 0.4253], ["C", 0.6667, 0.8333, 0.4253], ["C", 0.5, 1.0, 0.4253], ["C", 0.6667, 0.3333, 0.4253], ["C", 0.8333, 0.6667, 0.4253], ["C", 0.8333, 0.1667, 0.4253], ["Si", 1.0, 0.5, 0.3834], ["Si", 0.1667, 0.8333, 0.3834], ["Si", 0.0, 0.0, 0.3834], ["Si", 0.1667, 0.3333, 0.3834], ["Si", 0.3333, 0.6667, 0.3834], ["Si", 0.3333, 0.1667, 0.3834], ["Si", 0.5, 0.5, 0.3834], ["Si", 0.6667, 0.8333, 0.3834], ["Si", 0.5, 1.0, 0.3834], ["Si", 0.6667, 0.3333, 0.3834], ["Si", 0.8333, 0.6667, 0.3834], ["Si", 0.8333, 0.1667, 0.3834], ["C", 0.1667, 0.6667, 0.3695], ["C", 0.3333, 0.0, 0.3695], ["C", 0.1667, 0.1667, 0.3695], ["C", 0.3333, 0.5, 0.3695], ["C", 0.5, 0.8333, 0.3695], ["C", 0.5, 0.3333, 0.3695], ["C", 0.6667, 0.6667, 0.3695], ["C", 0.8333, 0.0, 0.3695], ["C", 0.6667, 0.1667, 0.3695], ["C", 0.8333, 0.5, 0.3695], ["C", 0.0, 0.8333, 0.3695], ["C", 0.0, 0.3333, 0.3695], ["H", 0.1667, 0.6667, 0.3458], ["H", 0.3333, 0.0, 0.3458], ["H", 0.1667, 0.1667, 0.3458], ["H", 0.3333, 0.5, 0.3458], ["H", 0.5, 0.8333, 0.3458], ["H", 0.5, 0.3333, 0.3458], ["H", 0.6667, 0.6667, 0.3458], ["H", 0.8333, 0.0, 0.3458], ["H", 0.6667, 0.1667, 0.3458], ["H", 0.8333, 0.5, 0.3458], ["H", 0.0, 0.8333, 0.3458], ["H", 0.0, 0.3333, 0.3458], ["Si", 0.9986, 0.4993, 0.0006], ["Si", 0.1598, 0.8246, 0.0022], ["Si", 0.998, 0.9974, 0.999], ["Si", 0.1693, 0.3345, 0.0011], ["Si", 0.3337, 0.6646, 0.9996], ["Si", 0.3326, 0.1659, 0.9975], ["Si", 0.5008, 0.4987, 0.9985], ["Si", 0.6675, 0.8376, 0.0], ["Si", 0.4942, 0.9959, 0.999], ["Si", 0.6683, 0.3323, 0.9995], ["Si", 0.8329, 0.6663, 0.0001], ["Si", 0.8311, 0.1657, 0.9998], ["C", 0.1664, 0.6622, 0.0145], ["C", 0.3289, 0.9973, 0.0129], ["C", 0.1664, 0.1651, 0.0128], ["C", 0.3361, 0.4998, 0.0142], ["C", 0.4984, 0.8328, 0.0135], ["C", 0.5004, 0.332, 0.0122], ["C", 0.666, 0.6669, 0.0125], ["C", 0.8347, 0.0019, 0.0139], ["C", 0.6633, 0.1634, 0.0132], ["C", 0.8325, 0.4998, 0.0142], ["C", 0.9972, 0.832, 0.0144], ["C", 0.9993, 0.3326, 0.0133], ["Si", 0.1667, 0.6654, 0.056], ["Si", 0.3326, 0.9999, 0.0552], ["Si", 0.1667, 0.1659, 0.0551], ["Si", 0.3344, 0.5002, 0.0557], ["Si", 0.4996, 0.8333, 0.0554], ["Si", 0.4998, 0.333, 0.0549], ["Si", 0.6663, 0.6664, 0.0551], ["Si", 0.8339, 0.0008, 0.0556], ["Si", 0.6657, 0.1656, 0.0553], ["Si", 0.833, 0.5001, 0.0558], ["Si", 0.9991, 0.8333, 0.0559], ["Si", 0.9997, 0.3331, 0.0556], ["C", 0.1667, 0.5, 0.0695], ["C", 0.3333, 0.8333, 0.0695], ["C", 0.1667, 1.0, 0.0695], ["C", 0.3333, 0.3333, 0.0695], ["C", 0.5, 0.6667, 0.0695], ["C", 0.5, 0.1667, 0.0695], ["C", 0.6667, 0.5, 0.0695], ["C", 0.8333, 0.8333, 0.0695], ["C", 0.6667, 1.0, 0.0695], ["C", 0.8333, 0.3333, 0.0695], ["C", 0.0, 0.6667, 0.0695], ["C", 0.0, 0.1667, 0.0695], ["Si", 0.1667, 0.5, 0.1114], ["Si", 0.3333, 0.8333, 0.1114], ["Si", 0.1667, 1.0, 0.1114], ["Si", 0.3333, 0.3333, 0.1114], ["Si", 0.5, 0.6667, 0.1114], ["Si", 0.5, 0.1667, 0.1114], ["Si", 0.6667, 0.5, 0.1114], ["Si", 0.8333, 0.8333, 0.1114], ["Si", 0.6667, 1.0, 0.1114], ["Si", 0.8333, 0.3333, 0.1114], ["Si", 0.0, 0.6667, 0.1114], ["Si", 0.0, 0.1667, 0.1114], ["C", 0.1667, 0.6667, 0.1253], ["C", 0.3333, 0.0, 0.1253], ["C", 0.1667, 0.1667, 0.1253], ["C", 0.3333, 0.5, 0.1253], ["C", 0.5, 0.8333, 0.1253], ["C", 0.5, 0.3333, 0.1253], ["C", 0.6667, 0.6667, 0.1253], ["C", 0.8333, 0.0, 0.1253], ["C", 0.6667, 0.1667, 0.1253], ["C", 0.8333, 0.5, 0.1253], ["C", 0.0, 0.8333, 0.1253], ["C", 0.0, 0.3333, 0.1253], ["Si", 0.1667, 0.6667, 0.1671], ["Si", 0.3333, 0.0, 0.1671], ["Si", 0.1667, 0.1667, 0.1671], ["Si", 0.3333, 0.5, 0.1671], ["Si", 0.5, 0.8333, 0.1671], ["Si", 0.5, 0.3333, 0.1671], ["Si", 0.6667, 0.6667, 0.1671], ["Si", 0.8333, 0.0, 0.1671], ["Si", 0.6667, 0.1667, 0.1671], ["Si", 0.8333, 0.5, 0.1671], ["Si", 0.0, 0.8333, 0.1671], ["Si", 0.0, 0.3333, 0.1671], ["C", 1.0, 0.5, 0.1809], ["C", 0.1667, 0.8333, 0.1809], ["C", 0.0, 0.0, 0.1809], ["C", 0.1667, 0.3333, 0.1809], ["C", 0.3333, 0.6667, 0.1809], ["C", 0.3333, 0.1667, 0.1809], ["C", 0.5, 0.5, 0.1809], ["C", 0.6667, 0.8333, 0.1809], ["C", 0.5, 1.0, 0.1809], ["C", 0.6667, 0.3333, 0.1809], ["C", 0.8333, 0.6667, 0.1809], ["C", 0.8333, 0.1667, 0.1809], ["Si", 1.0, 0.5, 0.2228], ["Si", 0.1667, 0.8333, 0.2228], ["Si", 0.0, 0.0, 0.2228], ["Si", 0.1667, 0.3333, 0.2228], ["Si", 0.3333, 0.6667, 0.2228], ["Si", 0.3333, 0.1667, 0.2228], ["Si", 0.5, 0.5, 0.2228], ["Si", 0.6667, 0.8333, 0.2228], ["Si", 0.5, 1.0, 0.2228], ["Si", 0.6667, 0.3333, 0.2228], ["Si", 0.8333, 0.6667, 0.2228], ["Si", 0.8333, 0.1667, 0.2228], ["C", 0.1667, 0.6667, 0.2367], ["C", 0.3333, 0.0, 0.2367], ["C", 0.1667, 0.1667, 0.2367], ["C", 0.3333, 0.5, 0.2367], ["C", 0.5, 0.8333, 0.2367], ["C", 0.5, 0.3333, 0.2367], ["C", 0.6667, 0.6667, 0.2367], ["C", 0.8333, 0.0, 0.2367], ["C", 0.6667, 0.1667, 0.2367], ["C", 0.8333, 0.5, 0.2367], ["C", 0.0, 0.8333, 0.2367], ["C", 0.0, 0.3333, 0.2367], ["H", 0.1667, 0.6667, 0.2604], ["H", 0.3333, 0.0, 0.2604], ["H", 0.1667, 0.1667, 0.2604], ["H", 0.3333, 0.5, 0.2604], ["H", 0.5, 0.8333, 0.2604], ["H", 0.5, 0.3333, 0.2604], ["H", 0.6667, 0.6667, 0.2604], ["H", 0.8333, 0.0, 0.2604], ["H", 0.6667, 0.1667, 0.2604], ["H", 0.8333, 0.5, 0.2604], ["H", 0.0, 0.8333, 0.2604], ["H", 0.0, 0.3333, 0.2604], ["Al", 0.2342, 0.7751, 0.7289], ["O", 0.8301, 0.6663, 0.6407], ["O", 0.1488, 0.1078, 0.8967], ["O", 0.1692, 0.8512, 0.6429], ["O", 0.3037, 0.4727, 0.91], ["Al", 0.6752, 0.5255, 0.6606], ["Dy", 0.3107, 0.9768, 0.8186], ["O", 0.138, 0.7946, 0.9663], ["O", 0.059, 0.6703, 0.7461], ["O", 0.329, 0.7811, 0.8303], ["O", 0.8423, 0.5007, 0.9173], ["O", 0.9951, 0.6101, 0.8063], ["Dy", 0.2815, 0.3236, 0.873], ["O", 0.8578, 0.7928, 0.8798], ["O", 0.3759, 0.7564, 0.7444], ["Dy", 0.6056, 0.3739, 0.92], ["Dy", 0.3683, 0.5444, 0.7517], ["O", 0.7479, 0.7117, 0.825], ["O", 0.2696, 0.2279, 0.8264], ["O", 0.1513, 0.9074, 0.7852], ["O", 0.9767, 0.3325, 0.9173], ["O", 0.8978, 0.0385, 0.7246], ["Dy", 0.0381, 0.1762, 0.9324], ["Dy", 0.6977, 0.2534, 0.8026], ["O", 0.6382, 0.0128, 0.7465], ["Dy", 0.8141, 0.9118, 0.6795], ["O", 0.6553, 0.6506, 0.6861], ["O", 0.6677, 0.3633, 0.6419], ["O", 0.9451, 0.0077, 0.8457], ["O", 0.3542, 0.6539, 0.6448], ["O", 0.1957, 0.124, 0.693], ["Al", 0.8416, 0.3363, 0.9414], ["Dy", 0.8876, 0.6273, 0.8452], ["Dy", 0.7749, 0.2899, 0.6752], ["O", 0.3687, 0.5478, 0.7015], ["Al", 0.7205, 0.7741, 0.7837], ["O", 0.8812, 0.224, 0.7787], ["Dy", 0.7573, 0.6259, 0.7258], ["O", 0.3326, 0.6504, 0.9636], ["O", 0.8294, 0.1625, 0.6449], ["Al", 0.9766, 0.6456, 0.9431], ["O", 0.4461, 0.1722, 0.7879], ["Al", 0.5554, 0.8375, 0.7304], ["O", 0.8434, 0.0137, 0.9119], ["O", 0.6044, 0.835, 0.8536], ["Al", 0.1581, 0.7706, 0.8834], ["O", 0.8421, 0.6698, 0.9631], ["O", 0.3387, 0.5285, 0.8476], ["Al", 0.5085, 0.6762, 0.6701], ["Al", 0.8177, 0.0645, 0.7561], ["Al", 0.7746, 0.8496, 0.8522], ["O", 0.4778, 0.987, 0.9624], ["Al", 0.0337, 0.9609, 0.8737], ["O", 0.7256, 0.3468, 0.7577], ["Dy", 0.5253, 0.1353, 0.7417], ["O", 0.845, 0.7175, 0.7704], ["O", 0.5617, 0.1779, 0.6969], ["O", 0.9832, 0.4996, 0.9637], ["O", 0.3223, 0.163, 0.6411], ["O", 0.8305, 0.1773, 0.9628], ["Al", 0.5148, 0.8482, 0.8214], ["O", 0.1849, 0.3476, 0.9648], ["Dy", 0.4075, 0.6912, 0.8855], ["Dy", 0.2808, 0.9603, 0.9376], ["Dy", 0.0976, 0.0149, 0.7331], ["O", 0.6571, 0.813, 0.6422], ["Dy", 0.0046, 0.6908, 0.6726], ["O", 0.9764, 0.3765, 0.7051], ["Dy", 0.1743, 0.4938, 0.6763], ["O", 0.4915, 0.4953, 0.9613], ["O", 0.3338, 0.1596, 0.961], ["O", 0.6245, 0.7277, 0.7467], ["Dy", 0.3573, 0.0206, 0.6739], ["O", 0.5818, 0.8459, 0.693], ["O", 0.8312, 0.9635, 0.786], ["O", 0.7601, 0.3954, 0.842], ["O", 0.1702, 0.3204, 0.6439], ["O", 0.0218, 0.3224, 0.8409], ["O", 0.5087, 0.4071, 0.8772], ["O", 0.334, 0.8479, 0.8987], ["Dy", 0.8952, 0.3533, 0.8767], ["O", 0.0049, 0.0135, 0.6434], ["Dy", 0.025, 0.1648, 0.8082], ["O", 0.9993, 0.5025, 0.6446], ["Al", 0.171, 0.1632, 0.6574], ["O", 0.4967, 0.0089, 0.6425], ["O", 0.7864, 0.5029, 0.6897], ["Dy", 0.6425, 0.9924, 0.9301], ["O", 0.1962, 0.7054, 0.6932], ["O", 0.1689, 0.4796, 0.7764], ["O", 0.1344, 0.8839, 0.8572], ["O", 0.5138, 0.5089, 0.6427], ["O", 0.679, 0.8587, 0.9645], ["Al", 0.3361, 0.5026, 0.9478], ["Dy", 0.5174, 0.5298, 0.8267], ["O", 0.583, 0.7668, 0.913], ["Dy", 0.793, 0.8066, 0.9299], ["O", 0.0642, 0.5951, 0.8674], ["Al", 0.3352, 0.252, 0.7892], ["O", 0.9403, 0.8138, 0.7046], ["O", 0.1767, 0.1878, 0.7683], ["O", 0.5368, 0.7221, 0.7991], ["O", 0.6846, 0.2181, 0.9119], ["O", 0.4542, 0.4379, 0.7829], ["O", 0.6867, 0.336, 0.9634], ["Al", 0.0135, 0.7323, 0.7784], ["O", 0.9917, 0.9911, 0.9627], ["Dy", 0.1613, 0.5475, 0.8219], ["Dy", 0.9646, 0.4253, 0.75], ["O", 0.2956, 0.9634, 0.7255], ["O", 0.558, 0.0269, 0.8142], ["O", 0.0646, 0.7823, 0.9146]]}, "definitions": "The barrier for holes is the channel's valence edge less the insulator's, and that for electrons is the insulator's conduction edge less the channel's. By our own rule, the glass's valence edge passes over one filled level for every 20 anions, which in oxides usually puts it 0.2 to 0.7 eV under the highest, and with nitrogen can put it further. Its conduction edge passes over up to as many empty levels that are spread over fewer than ten atoms.", "run_times": ["r²SCAN and HSE06 on the channel's crystal in our DFT code (8 atoms): 8 s on 16 vCPUs (Intel Xeon).", "melt, quench and vibrations of the glass with PET-MAD, 6 runs (105 atoms): 849 to 992 s each on 4 vCPUs (Intel Xeon).", "r²SCAN relaxation of the glass in our DFT code, 6 runs (105 atoms): 105 to 225 s each on 16 vCPUs (AMD EPYC).", "levels of the glass in our DFT code, once with HSE06 and twice with dielectric-dependent PBE0, 6 runs (105 atoms): 198 to 584 s each on 16 vCPUs (AMD EPYC, Intel Xeon).", "melt and quench of the insulator on the channel with PET-MAD, 10 runs (280 atoms): 1,098 to 1,620 s each on 16 vCPUs (AMD EPYC).", "r²SCAN relaxation of the stack in our DFT code, 10 runs (376 atoms): 215 to 518 s each on 16 vCPUs (Intel Xeon)."]}